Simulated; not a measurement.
{"formula": "BaLu2O4", "space_group": "Fd-3m", "property": "relaxed structure and formation energy", "method": {"name": "r²SCAN", "program": "dft", "known_error": "On oxides and halides in our tests, it missed measured formation enthalpies by 0.07 eV per atom and volumes by 1% on average. Its competing phases and elements may have used one too. Put on one zero, their energies agreed within 0.13 meV per atom in nine of ten, but about one magnetic run in fifty ended in another state."}, "notes": ["A learned potential took the relaxation's first steps, and DFT finished it. No distortion of lower symmetry was looked for, except any that an order of spins or orbitals brings, so the crystal may be unstable against one.", "The hull is built from a list of measured and predicted phases of these elements, in the same method. Most of those were relaxed by a learned potential and then loosely by DFT, which in a few left the potential's cell as it was.", "The formation energy is relative to bcc Ba, hcp Lu (ferromagnetic in r²SCAN, unlike the real metal; the moments lower that metal by about 25 meV per Lu atom) and O₂ molecules.", "The gap in r²SCAN is typically 20 to 30% too narrow, by our tests."], "structure": {"origin_choice": 2, "cell": {"a": 9.787}, "sites": [["Ba", "8a", 0.125, 0.125, 0.125], ["Lu", "16d", 0.5, 0.5, 0.5], ["O", "32e", 0.2714, 0.2714, 0.2714]], "relaxed_in": "r²SCAN", "before_relaxation": {"source": "a calculated one from the Open Quantum Materials Database", "space_group": "Fd-3m", "origin_choice": 2, "cell": {"a": 9.753}, "sites": [["Ba", "8a", 0.125, 0.125, 0.125], ["Lu", "16d", 0.5, 0.5, 0.5], ["O", "32e", 0.2721, 0.2721, 0.2721]]}}, "values": {"formation_energy_eV_per_atom": -3.531, "energy_above_hull_meV_per_atom": 45, "cohesive_energy_eV_per_atom": 6.68, "band_gap_eV": 3.37, "gap_is_direct": false, "least_direct_gap_eV": 3.71, "density_g_per_cm3": 7.81, "volume_Å3_per_atom": 16.74, "magnetic_order": "none", "dimensions_of_bonding": 3, "is_polar": false, "nearest_neighbours_Å": {"Lu–O": 2.26, "Ba–O": 2.48}, "neighbours": {"Ba": "4 O at 2.48 Å [BaO₄ tetrahedron]", "Lu": "6 O at 2.26 Å [LuO₆ octahedron, angles 79 to 101°]", "O": "3 Lu at 2.26 Å and 1 Ba at 2.48 Å"}, "shortest_distances_of_other_pairs_Å": {"Lu–Lu": 3.46}, "lowest_mixture_of_other_formulas": [{"formula": "Ba3Lu4O9", "space_group": "R3", "share_of_atoms": 0.762, "formation_energy_eV_per_atom": -3.486, "structure_is_from": "the Materials Project"}, {"formula": "Lu2O3", "space_group": "Ia-3", "share_of_atoms": 0.238, "formation_energy_eV_per_atom": -3.86, "structure_is_from": "the Materials Project"}], "energy_above_that_mixture_meV_per_atom": 45}, "notes_on_the_results": {"notes": ["Through its 4 O, Ba shares corners with 12 Lu. Through its 6 O, Lu shares edges with 6 Lu, and corners with 6 Ba.", "Another structure of this formula, one from the Materials Project in space group Pnma, lies 45 meV per atom below the crystal. That structure has a formation energy of −3.576 eV per atom and 14.8 Å³ per atom, and is listed with 28 atoms in its primitive cell. On its own mesh of k-points, that structure's gap is 3.5 eV in r²SCAN. The Materials Project or the COD lists a sample in that space group.", "No moments survive from a start with parallel spins.", "The band gap is indirect, from X to Γ. The least direct gap lies at Γ."]}, "run_times": {"relaxation_and_ground_state": ["The learned potential PET-MAD, first guess at the structure, which DFT may not use (14 atoms): 9 s on 4 vCPUs (Intel Xeon).", "r²SCAN single point, 2 runs (14 atoms): 9 s (6×6×6 k-mesh) and 12 s (4×4×4 k-mesh, spin-polarised) on 4 vCPUs (AMD EPYC).", "r²SCAN relaxation (14 atoms, 4×4×4 k-mesh, 4 steps): 15 s on 4 vCPUs (AMD EPYC).", "r²SCAN single point with band energies, 2 runs (14 atoms, 4×4×4 k-mesh): 10 s (bands at 5 k-points) and 12 s (bands at 20 k-points) on 4 vCPUs (AMD EPYC).", "Together these used 4.5 vCPU-minutes."]}}